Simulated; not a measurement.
{"subject": "A step of wet etching: the Si–Si bond of Si(OH)F₂–SiH₃, attacked in water by H₂O₂, as an oxidant, with 3 further water molecules", "context": "The cluster is a free molecule that stands for one site of silicon, with no lattice to hold it. The etchant is met in peroxide baths. Clusters and etchants are crossed systematically, so this needn't be a workable etch, and one step's rate isn't a film's etch rate.", "cluster_smiles": "O[Si:1](F)(F)[SiH3:2]", "etchant_smiles": "[OH:3][OH:4]", "numbered_atoms": "1 is the centre, 2 leaves it, and 3 or an atom like it attacks, and parts from 4. Protons on N, O, S and halogens are free to move, so the names are of the starting forms.", "total_charge": 0, "method": {"search": "A learned potential (OrbMol-v2), with a correction for the solvent that we fitted to DFT, searched at random for the complexes, intermediates and saddles, with protons passing directly or by way of the other molecules. It kept only paths on which the named etchant breaks the named bond, though a water may bind the centre too, and which leave the cluster's other bonds whole. So an attack by another of the molecules, on another bond or on a capping group may be faster. Most of that search ran on a quicker network that we taught to copy the potential, which then refined the lowest. All structures are closed shells, so no path by way of radicals, or of the solid's own electrons and holes, was searched.", "structures_and_vibrations": "B3LYP-D4 in PySCF, in a C-PCM continuum of water with SMD's radii (but at least 2 Å for metals), then converged the lowest candidates, followed each saddle downhill to both its ends by relaxations in short steps, and gave the vibrations, by differences of its forces. Its basis is def2-SVP on H to F, and def2-TZVP on heavier atoms without the main groups' f functions, with diffuse functions on N, chalcogens and halogens. Every structure, vibration and energy here is from DFT or beyond. ", "energies": "Final energies are single points by PySCF, in the def2-TZVPD basis with density fitting, in SMD's continuum of water at 25 °C, with SMD18's radii for Br and I and at least 2 Å for each metal. Elements past Kr have def2's scalar-relativistic core potentials, and there is no other relativity, no spin–orbit coupling and no counterpoise correction. The second continuum is C-PCM, with 1.2 times the van der Waals radii (1.32 Å for H, and at least 2.4 Å for metals) and no surface tensions. The values in a vacuum are on the same structures. There most ions with two or more negative charges don't bind their last electrons, which only the basis holds in. CCSD(T) is a composite estimate of its basis limit in a vacuum, with ωB97M-V's solvation energy added: Hartree–Fock in quadruple zeta, MP2's correlation extrapolated from triple and quadruple zeta (both by PySCF), and Psi4's DLPNO-CCSD(T) less its local MP2 in triple zeta, with its normal cut-offs, but for a tight one on pairs and looser ones on triples. The bases are jun-cc-pV(n+d)Z for H, B to F and Al to Cl, cc-pwCVnZ for the d block, and aug-cc-pwCVnZ less its highest diffuse shell for the heavier p block, with core potentials from Cu on. The d block's outer cores and the heavier p block's d shells are correlated, and other cores are frozen. On 14 small reactions of ours, the local approximation was 0.014 eV (0.6% of their mean size) from canonical CCSD(T) on average, and at most 0.04 eV (3%), and bound every complex a little too weakly.", "charges_and_bond_orders": "Charges, Wiberg's bond orders (both in intrinsic atomic orbitals) and frontier levels are ωB97M-V's in SMD. Atoms are numbered by their lines in that point's own structure, and angles are in degrees.", "free_energies": "A free energy adds to each method's energy the zero-point and thermal terms of a rigid rotor and harmonic oscillator, with Grimme's free-rotor entropy for soft modes, at 1 mol/L. Each state is the lowest arrangement that was found for it, with no symmetry number or entropy of conformers, so values are for one bond. Changes of conformer and of hydrogen bonds, the moves of protons away from an intermediate's centre or within the reactants' and products' complexes, and a metal's uptake of water are all taken to be fast.", "barriers_and_rates": "The barrier is the largest rise in free energy along the path, from the separate reactants, their complex, or any intermediate that is reached before that rise's top. B3LYP-D4, with estimated thermal terms, judges which minima off the path are so reached. But where such a minimum seemed deep enough to raise the barrier, and its way in lay within about 30 kJ/mol of that top, ωB97M-V at 25 °C settles it for all methods. Every method's barrier is along the path that is lowest by ωB97M-V, which needn't be its own lowest. Rates are Eyring's, with no tunnelling or recrossing. The continuum is that of pure water at 25 °C at every temperature, which is a rough stand-in for a hot or concentrated bath, and its own entropy is counted in the energy. Bringing molecules together costs a gas's entropy here, so a barrier from the separate reactants probably grows too fast with temperature, by roughly 15 kJ/mol in 100 K, and these rates give no reliable activation energy."}, "known_errors": "These calculations missed their check against measurements, in every method. On 31 measured rates of molecules in water, ωB97M-V's barriers are 13 kJ/mol (17%) off on average, which is over a hundredfold in rate. It orders 49 of 53 clearly different pairs of molecules' rates rightly, but its differences are about as far off as the measured ones are large. Against 19 etch rates of Si, Ge and their compounds, each taken as one site's barrier, it's 27 kJ/mol (30%) off, and orders only 16 of 21 clear pairs rightly, so it doesn't predict selectivities. Its 22 activation energies are 30 kJ/mol (51%) too low on average. No molecule tested an oxidation, fluoride's attack on Si, or any bond of Si or Ge but Si–O, and nothing tested HfO₂, ZrO₂, a low-k film or any III–V compound but AlN. For Si–Si and Si–H bonds, ωB97M-V's barriers are 4 kJ/mol (5%) off on average against five etch rates of silicon, in baths with no oxidant. In our oxidations by peroxides, ωB97M-V is on average 14 kJ/mol (about 12% of the barrier) above CCSD(T) at 100 highest saddles whose O–O is over 1.7 Å, by up to 49, but on average level with it at 292 shorter ones. So a barrier with a long O–O is probably too high, and its choice between two mechanisms with unlike O–O lengths is unreliable. The products' complex is the lowest oxidised form that was found, which may lie further steps beyond the last saddle. In our own tests, three new searches in place of the one, with an earlier and less thorough way of following them up, moved 102 barriers by 4 kJ/mol (6%) on average, 13 of them by over 10, and by at most 26. Converging and vibrating the structures again in a triple-zeta basis on every atom moved 21 smaller cases' barriers by 1.2 kJ/mol (1.4%) on average, and by at most 4. The forces leave out the grid's response. Adding it, on a finer grid, moved 34 structures' free energies by 0.3 kJ/mol on average (0.4% of a typical barrier), and by at most 3.", "separate_reactants": {"about": "The zero of every level is the cluster alone at 1 mol/L, and the etchant together with its waters at 1 mol/L, each in the continuum.", "cluster": {"centre": "Si2", "centre's_charge": 1.64, "centre's_neighbours": [{"atoms": "Si2–Si5", "group": "SiH₃, which leaves", "length_ang": 2.332, "bond_order": 0.93, "charge": 0.35}, {"atoms": "Si2–O1", "group": "OH", "length_ang": 1.621, "bond_order": 0.82, "charge": -0.9, "hydrogen_bonds_accepted": 0, "angle_from_the_leaving_atom": 111}, {"atoms": "Si2–F3", "group": "F", "length_ang": 1.616, "bond_order": 0.62, "charge": -0.59, "hydrogen_bonds_accepted": 0, "angle_from_the_leaving_atom": 112}, {"atoms": "Si2–F4", "group": "F", "length_ang": 1.616, "bond_order": 0.62, "charge": -0.59, "hydrogen_bonds_accepted": 0, "angle_from_the_leaving_atom": 112}], "highest_filled_eV": -11.064, "lowest_empty_eV": 0.786}, "etchant_with_its_waters": {"molecules": "H₂O₂ + 3 H₂O", "highest_filled_eV": -10.452}}, "mechanism": "oxidation in several steps", "lowest_path_found": [{"point": "the reactants' complex", "molecules": "Si₂H₄OF₂ + H₂O₂ + 3 H₂O", "free_energy_at_25_C_kJ_per_mol": {"ωB97M-V": 20.7, "PBE0-D3(BJ)": 21.3, "r²SCAN-D4": 16.0, "LC-ωPBE-D3(BJ)": 24.8, "CCSD(T)": 25.2, "ωB97M-V in C-PCM": 19.3}, "energy_without_thermal_terms_by_ωB97M-V_kJ_per_mol": -36.9, "centre": "Si2", "centre's_charge": 1.63, "centre's_neighbours": [{"atoms": "Si2–Si5", "group": "SiH₃, which leaves", "length_ang": 2.333, "bond_order": 0.92, "charge": 0.32}, {"atoms": "Si2–O1", "group": "OH", "length_ang": 1.613, "bond_order": 0.82, "charge": -0.93, "hydrogen_bonds_accepted": 0, "angle_from_the_leaving_atom": 119}, {"atoms": "Si2–F3", "group": "F", "length_ang": 1.62, "bond_order": 0.61, "charge": -0.59, "hydrogen_bonds_accepted": 0, "angle_from_the_leaving_atom": 112}, {"atoms": "Si2–F4", "group": "F", "length_ang": 1.624, "bond_order": 0.61, "charge": -0.6, "hydrogen_bonds_accepted": 0, "angle_from_the_leaving_atom": 109}]}, {"point": "saddle 1", "what": "Between the two ends of its descents, Si2–O6 forms and H15 moves from O6 to O9.", "unstable_mode_per_cm": "330i", "that_mode_mostly_changes": ["O6–H15", "O9–H15"], "free_energy_at_25_C_kJ_per_mol": {"ωB97M-V": 44.9, "PBE0-D3(BJ)": 41.2, "r²SCAN-D4": 30.2, "LC-ωPBE-D3(BJ)": 44.6, "CCSD(T)": 57.5, "ωB97M-V in C-PCM": 45.5}, "energy_without_thermal_terms_by_ωB97M-V_kJ_per_mol": -14.4, "note": "By ωB97M-V, with the thermal terms, it lies under a neighbouring minimum, and so is no barrier from that side.", "centre": "Si2", "centre's_charge": 1.6, "centre's_neighbours": [{"atoms": "Si2–Si5", "group": "SiH₃, which leaves", "length_ang": 2.35, "bond_order": 0.89, "charge": 0.29}, {"atoms": "Si2–O1", "group": "OH", "length_ang": 1.678, "bond_order": 0.7, "charge": -0.88, "hydrogen_bonds_accepted": 1, "angle_from_the_leaving_atom": 122}, {"atoms": "Si2–F3", "group": "F", "length_ang": 1.702, "bond_order": 0.51, "charge": -0.64, "hydrogen_bonds_accepted": 0, "angle_from_the_leaving_atom": 93}, {"atoms": "Si2–F4", "group": "F", "length_ang": 1.643, "bond_order": 0.58, "charge": -0.6, "hydrogen_bonds_accepted": 0, "angle_from_the_leaving_atom": 123}, {"atoms": "Si2–O6", "group": "O(O)", "length_ang": 1.899, "bond_order": 0.41, "charge": -0.46, "hydrogen_bonds_accepted": 1, "angle_from_the_leaving_atom": 90}], "other_changing_bonds": [{"atoms": "O6–H15", "length_ang": 1.242, "bond_order": 0.38}, {"atoms": "O9–H15", "length_ang": 1.172, "bond_order": 0.45}]}, {"point": "intermediate 1", "what": "an adduct", "molecules": "Si₂H₅O₃F₂⁻ + H₃O⁺ + 2 H₂O", "free_energy_at_25_C_kJ_per_mol": {"ωB97M-V": 48.0, "PBE0-D3(BJ)": 44.5, "r²SCAN-D4": 30.3, "LC-ωPBE-D3(BJ)": 51.7, "CCSD(T)": 59.9, "ωB97M-V in C-PCM": 54.7}, "energy_without_thermal_terms_by_ωB97M-V_kJ_per_mol": -19.4, "centre": "Si2", "centre's_charge": 1.61, "centre's_neighbours": [{"atoms": "Si2–Si5", "group": "SiH₃, which leaves", "length_ang": 2.361, "bond_order": 0.85, "charge": 0.27}, {"atoms": "Si2–O1", "group": "OH", "length_ang": 1.693, "bond_order": 0.66, "charge": -0.85, "hydrogen_bonds_accepted": 1, "angle_from_the_leaving_atom": 125}, {"atoms": "Si2–F3", "group": "F", "length_ang": 1.646, "bond_order": 0.59, "charge": -0.6, "hydrogen_bonds_accepted": 0, "angle_from_the_leaving_atom": 123}, {"atoms": "Si2–F4", "group": "F", "length_ang": 1.721, "bond_order": 0.48, "charge": -0.65, "hydrogen_bonds_accepted": 0, "angle_from_the_leaving_atom": 88}, {"atoms": "Si2–O6", "group": "O(O)", "length_ang": 1.789, "bond_order": 0.52, "charge": -0.55, "hydrogen_bonds_accepted": 1, "angle_from_the_leaving_atom": 87}]}, {"point": "saddle 2", "what": "Between the two ends of its descents, Si5–O6 forms, Si2–Si5 breaks, O6–O7 breaks and H18 moves from O8 to O7.", "unstable_mode_per_cm": "354i", "that_mode_mostly_changes": ["O6–O7", "Si5–O6"], "free_energy_at_25_C_kJ_per_mol": {"ωB97M-V": 75.8, "PBE0-D3(BJ)": 61.6, "r²SCAN-D4": 27.4, "LC-ωPBE-D3(BJ)": 93.5, "CCSD(T)": 78.7, "ωB97M-V in C-PCM": 83.2}, "energy_without_thermal_terms_by_ωB97M-V_kJ_per_mol": 11.6, "centre": "Si2", "centre's_charge": 1.7, "centre's_neighbours": [{"atoms": "Si2–Si5", "group": "SiH₃, which leaves", "length_ang": 2.442, "bond_order": 0.67, "charge": 0.28}, {"atoms": "Si2–O1", "group": "OH", "length_ang": 1.676, "bond_order": 0.68, "charge": -0.89, "hydrogen_bonds_accepted": 1, "angle_from_the_leaving_atom": 94}, {"atoms": "Si2–F3", "group": "F", "length_ang": 1.652, "bond_order": 0.57, "charge": -0.6, "hydrogen_bonds_accepted": 0, "angle_from_the_leaving_atom": 92}, {"atoms": "Si2–F4", "group": "F", "length_ang": 1.686, "bond_order": 0.53, "charge": -0.6, "hydrogen_bonds_accepted": 1, "angle_from_the_leaving_atom": 168}, {"atoms": "Si2–O6", "group": "O(O)", "length_ang": 1.692, "bond_order": 0.68, "charge": -0.57, "hydrogen_bonds_accepted": 0, "angle_from_the_leaving_atom": 74}], "other_changing_bonds": [{"atoms": "Si5–O6", "length_ang": 2.559, "bond_order": 0.15}, {"atoms": "O6–O7", "length_ang": 1.607, "bond_order": 0.8}, {"atoms": "O7–H18", "length_ang": 1.548, "bond_order": 0.18}, {"atoms": "O8–H18", "length_ang": 1.028, "bond_order": 0.65}]}, {"point": "the products' complex", "molecules": "Si₂H₄O₂F₂ + 4 H₂O", "free_energy_at_25_C_kJ_per_mol": {"ωB97M-V": -522.0, "PBE0-D3(BJ)": -503.5, "r²SCAN-D4": -520.8, "LC-ωPBE-D3(BJ)": -512.2, "CCSD(T)": -529.0, "ωB97M-V in C-PCM": -526.2}, "energy_without_thermal_terms_by_ωB97M-V_kJ_per_mol": -582.4, "centre": "Si2", "centre's_charge": 2.06, "centre's_neighbours": [{"atoms": "Si2–Si5", "group": "SiH₃(O), which leaves", "length_ang": 3.193, "bond_order": 0, "charge": 1.05}, {"atoms": "Si2–O1", "group": "OH", "length_ang": 1.602, "bond_order": 0.81, "charge": -0.93, "hydrogen_bonds_accepted": 1}, {"atoms": "Si2–F3", "group": "F", "length_ang": 1.601, "bond_order": 0.64, "charge": -0.58, "hydrogen_bonds_accepted": 0}, {"atoms": "Si2–F4", "group": "F", "length_ang": 1.599, "bond_order": 0.64, "charge": -0.58, "hydrogen_bonds_accepted": 0}, {"atoms": "Si2–O6", "group": "O(Si)", "length_ang": 1.591, "bond_order": 0.77, "charge": -1.02, "hydrogen_bonds_accepted": 0}]}], "barrier": {"at_25_C_kJ_per_mol": {"ωB97M-V": 75.8, "PBE0-D3(BJ)": 61.6, "r²SCAN-D4": 30.3, "LC-ωPBE-D3(BJ)": 93.5, "CCSD(T)": 78.7, "ωB97M-V in C-PCM": 83.2}, "range_over_the_methods_kJ_per_mol": 63.2, "that_range_as_percent_of_ωB97M-V's_barrier": 83, "by_ωB97M-V_it_runs": "from the separate reactants to saddle 2", "its_parts_by_ωB97M-V_kJ_per_mol": {"energy_in_a_vacuum": 2.8, "the_continuum": 8.8, "zero_point_energy": 6.0, "thermal_enthalpy": -4.7, "minus_T_times_entropy": 62.9}, "the_same_rise_by_the_structures'_B3LYP-D4_kJ_per_mol": 60.6}, "rates": [{"celsius": 25, "barrier_by_ωB97M-V_kJ_per_mol": 75.8, "log10_of_the_rate_per_second_with_1_mol_per_L_of_etchant": {"ωB97M-V": -0.5, "PBE0-D3(BJ)": 2.0, "r²SCAN-D4": 7.5, "LC-ωPBE-D3(BJ)": -3.6, "CCSD(T)": -1.0, "ωB97M-V in C-PCM": -1.8}, "log10_of_the_dilute_rate_constant_from_the_separate_reactants_by_ωB97M-V_L_per_mol_s": -0.5}, {"celsius": 80, "barrier_by_ωB97M-V_kJ_per_mol": 87.5, "log10_of_the_rate_per_second_with_1_mol_per_L_of_etchant": {"ωB97M-V": -0.1, "PBE0-D3(BJ)": 2.0, "r²SCAN-D4": 6.7, "LC-ωPBE-D3(BJ)": -2.7, "CCSD(T)": -0.5, "ωB97M-V in C-PCM": -1.2}}], "net_reaction": {"about": "That bond's reaction with the neutral reagent, between separate molecules in the continuum with no explicit water, each at 1 mol/L but for water, which is pure. The path's own products may differ from these, as by taking up water. Against eight measured equilibria, ωB97M-V's net reactions are 28 kJ/mol (109%) too favourable for the four in which HF replaces a borate's OH, and 6 (47%) off on average for the rest.", "smiles": "OO + O[Si](F)(F)[SiH3] >> O + O[Si](F)(F)O[SiH3]", "free_energy_at_25_C_kJ_per_mol": {"ωB97M-V": -538.1, "PBE0-D3(BJ)": -514.2, "r²SCAN-D4": -530.3, "LC-ωPBE-D3(BJ)": -526.9, "CCSD(T)": -551.2, "ωB97M-V in C-PCM": -540.7}, "energy_without_thermal_terms_by_ωB97M-V_kJ_per_mol": -557.4}, "other_saddles_or_held_points": {"about": "These are the structures' own B3LYP-D4 energies, with no thermal terms, above the reactants' complex. None is on the paths above.", "list": [{"between": ["intermediate 1", "an adduct"], "is_a_saddle": true, "energy_kJ_per_mol": 32.2, "changing_bonds_ang": ["O–H 1.21", "O–H 1.20"]}, {"between": ["the products' complex", "an adduct"], "is_a_saddle": true, "energy_kJ_per_mol": 59.7, "changing_bonds_ang": ["O–H 1.05", "Si–Si 2.46", "Si–O 2.34", "O–O 1.71", "O–H 1.45"]}]}, "starts_in_the_search": 9576, "series": ["Si–SiH₃, with OH or F on the centre, in which what changes is the number of F groups on the centre", "Si(OH)F₂–SiH₃ with each etchant"], "structures_ang": {"the separate cluster": ["O -1.196 1.135 -1.026", "Si -0.057 -0.004 -0.840", "F -0.534 -1.369 -1.561", "F 1.257 0.402 -1.687", "Si 0.439 -0.342 1.413", "H -1.529 1.411 -1.896", "H 0.982 0.920 1.968", "H -0.807 -0.726 2.118", "H 1.445 -1.427 1.511"], "the reactants' complex": ["O 0.131 -1.969 -0.203", "Si 0.974 -1.665 1.138", "F 2.206 -0.659 0.827", "F 1.769 -3.056 1.405", "Si -0.170 -1.081 3.086", "O -1.326 1.529 0.646", "O 0.009 1.079 0.943", "O 1.360 1.949 -1.260", "O -0.427 0.919 -3.132", "O -1.738 -0.394 -1.199", "H -0.593 -1.373 -0.551", "H 0.556 -0.003 3.800", "H -0.243 -2.274 3.971", "H -1.546 -0.649 2.753", "H -1.640 0.837 0.006", "H 0.537 1.429 0.179", "H 1.490 2.909 -1.318", "H 2.254 1.572 -1.300", "H 0.045 0.356 -3.764", "H 0.272 1.296 -2.550", "H -2.582 -0.784 -1.474", "H -1.337 0.035 -2.004"], "saddle 1": ["O 1.082 -0.074 -1.342", "Si -0.353 -0.896 -1.623", "F 0.083 -1.319 -3.213", "F -0.320 -2.469 -1.147", "Si -2.316 0.194 -2.316", "O -0.832 -0.605 0.192", "O -1.239 0.741 0.480", "O 1.302 1.688 0.670", "O 0.243 -1.528 2.146", "O 2.128 0.134 2.727", "H 1.658 -0.002 -2.120", "H -2.780 -0.363 -3.617", "H -3.437 0.065 -1.350", "H -2.057 1.643 -2.537", "H -0.281 -1.074 1.201", "H -0.377 1.216 0.621", "H 1.422 1.129 -0.138", "H 1.544 2.593 0.421", "H -0.404 -1.586 2.871", "H 0.982 -0.888 2.448", "H 2.026 0.576 3.584", "H 1.927 0.824 2.045"], "intermediate 1": ["O 0.216 -0.797 1.458", "Si 1.289 -1.158 0.200", "F 1.110 -2.700 -0.348", "F 2.492 -1.686 1.311", "Si 2.886 0.335 -0.693", "O 0.159 -0.520 -1.032", "O -1.138 -1.197 -1.100", "O -3.347 -0.119 0.213", "O -0.636 2.089 -0.811", "O -1.471 1.146 1.410", "H 0.542 -1.027 2.342", "H 3.454 1.171 0.401", "H 2.407 1.256 -1.757", "H 4.009 -0.461 -1.265", "H -1.134 1.674 0.594", "H -1.123 -1.567 -2.000", "H -2.314 0.679 1.059", "H -3.785 -0.827 0.712", "H 0.122 2.695 -0.805", "H -2.681 -0.571 -0.354", "H -0.791 0.386 1.504", "H -0.266 1.199 -1.039"], "saddle 2": ["O -0.608 0.899 1.298", "Si -1.279 0.810 -0.235", "F -2.812 1.420 -0.315", "F -1.888 -0.750 -0.047", "Si -0.300 2.920 -0.982", "O -0.298 0.427 -1.559", "O -0.108 -1.093 -2.044", "O 1.397 -1.985 -0.163", "O 2.087 0.160 1.068", "O -0.600 -2.866 1.200", "H -0.904 0.234 1.941", "H 1.187 2.977 -0.914", "H -0.697 3.322 -2.361", "H -0.799 4.004 -0.078", "H 1.739 -1.153 0.336", "H 0.373 -0.903 -2.869", "H -1.217 -2.168 0.899", "H 0.870 -1.643 -0.977", "H 2.510 0.009 1.928", "H 0.682 -2.401 0.440", "H -0.533 -2.756 2.162", "H 1.200 0.537 1.271"], "the products' complex": ["O 1.808 -0.074 -0.517", "Si 0.869 -0.265 -1.801", "F 1.649 -1.089 -2.931", "F 0.624 1.163 -2.478", "Si -1.640 -2.122 -1.129", "O -0.538 -0.952 -1.517", "O 1.069 -1.116 1.701", "O -1.377 -0.011 1.771", "O 1.781 2.599 0.412", "O -0.970 2.340 0.452", "H 1.549 -0.526 0.366", "H -1.169 -2.863 0.062", "H -1.766 -3.043 -2.282", "H -2.932 -1.459 -0.860", "H -1.248 2.337 -0.476", "H 0.971 -2.079 1.638", "H 0.142 -0.759 1.791", "H -1.686 0.241 2.654", "H 1.964 1.679 0.128", "H 2.155 2.666 1.304", "H -1.261 0.846 1.284", "H 0.007 2.488 0.429"]}, "run_times": ["search by a learned potential (OrbMol-v2) plus a model of solvation, 2 runs (13 to 22 atoms): 121 to 1,021 s each on 16 vCPUs (AMD EPYC).", "convergence of saddles, with the descents to their ends, by B3LYP-D4 in C-PCM water, in PySCF, 5 runs (22 atoms): 417 to 1,051 s each on 8 vCPUs (AMD EPYC, Intel Xeon).", "relaxation of the lowest candidates by B3LYP-D4 in C-PCM water, in PySCF, 3 runs (22 atoms): 256 to 287 s each on 8 vCPUs (AMD EPYC).", "vibrations by B3LYP-D4 in C-PCM water, in PySCF, 5 runs (22 atoms): 403 to 649 s each on 16 vCPUs (AMD EPYC, Intel Xeon).", "def2-TZVPD single points in PySCF, in four functionals in SMD water, and in ωB97M-V also in C-PCM and a vacuum, 13 runs (3 to 22 atoms): 18 to 852 s each on 4 vCPUs (AMD EPYC, Intel Xeon).", "search by a learned potential (OrbMol-v2) plus a model of solvation, 4 runs (3 to 10 atoms): 10 to 237 s each on 4 vCPUs (AMD EPYC, Intel Xeon).", "relaxation of the lowest candidates by B3LYP-D4 in C-PCM water, in PySCF, 5 runs (3 to 13 atoms): 17 to 294 s each on 4 vCPUs (AMD EPYC).", "vibrations by B3LYP-D4 in C-PCM water, in PySCF, 5 runs (3 to 13 atoms): 7 to 184 s each on 4 vCPUs (AMD EPYC, Intel Xeon)."]}